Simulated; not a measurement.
{"formula": "NiRu4Ir5", "space_group": "P4/mmm", "property": "magnetic ordering temperature, exchange couplings and magnons", "method": {"name": "r²SCAN linear response, with a classical Monte Carlo", "program": "The DFT code and UppASD 6.0.2"}, "notes": ["The spins are turned slightly, with all the electrons free to relax, and the energy is mapped on E = −Σ J e·e over pairs of unit vectors, so a positive J favours parallel spins.", "The Curie–Weiss temperature is much rougher than an ordering temperature, and can have the wrong sign where couplings compete.", "A coupling's neighbours are the number of such pairs that an atom of its first site has, on average.", "The values leave out spin–orbit coupling."], "caution": "Some of these results are doubtful; see the notes after them.", "structure": {"cell": {"a": 2.69, "c": 18.771}, "sites": [["Ni", "1a", 0, 0, 0], ["Ru", "2g", 0, 0, 0.1932], ["Ru", "2g", 0, 0, 0.398], ["Ir", "1d", 0.5, 0.5, 0.5], ["Ir", "2h", 0.5, 0.5, 0.0952], ["Ir", "2h", 0.5, 0.5, 0.2969]], "relaxed_in": "r²SCAN", "starting_structure": "a calculated one from the Alexandria database"}, "values": {"curie_temperature_K": 46, "mean_field_temperature_K": 88, "curie_weiss_temperature_K": 88, "model_keeps_the_order": true, "magnon_bandwidth_meV": 133, "mean_spins_with_what_they_induce_μB": {"Ni": 0.47}, "chief_couplings": [{"pair": "Ni–Ni", "distance_Å": 2.69, "neighbours": 4, "J_meV": 3.67}, {"pair": "Ni–Ni", "distance_Å": 3.8, "neighbours": 4, "J_meV": 1.1}, {"pair": "Ni–Ni", "distance_Å": 5.38, "neighbours": 4, "J_meV": 1.39}, {"pair": "Ni–Ni", "distance_Å": 6.02, "neighbours": 8, "J_meV": -0.05}, {"pair": "Ni–Ni", "distance_Å": 8.07, "neighbours": 4, "J_meV": 0.32}, {"pair": "Ni–Ni", "distance_Å": 8.51, "neighbours": 8, "J_meV": -0.14}]}, "ground_state": {"method": "r²SCAN", "program": "dft", "energy_above_hull_meV_per_atom": 26, "magnetic_order": "ferromagnetic", "kind_of_order_is_decided_in_this_method": false}, "notes_on_the_results": {"notes": ["In this calculation it is a metal.", "All of one atom's couplings add up to: Ni +22.7 meV. The model fades them out between 12 and 24 Å, and each sum is of the faded ones, though the chief couplings are given whole.", "In the model this order is stable against every small turn, so no spiral, canting or other order lies lower.", "In one direction its order has next to no stiffness, since its layers or chains are hardly coupled or since couplings cancel, and a lone layer or chain of such spins never quite orders. So the Monte Carlo's figure is only an estimate: the temperature at which the order spreads across the finite sample that was simulated, or across one of its layers. Whether and where the real crystal orders would depend on its anisotropy and on quantum fluctuations, which are left out. In at least one direction its spins are joined only by pairs over 18 Å apart, whose couplings the model mostly or wholly fades out, so the metal's own may be stronger.", "The magnons are from linear spin-wave theory without anisotropy, and the stiffness D of ħω = Dq² is 113 meV Å², the geometric mean of three principal values that run from 80 to 130. That is an exchange stiffness A of 0.16 pJ/m. But the long waves depend too much on distant couplings for that to be given as a value. The higher magnons would be broadened by the electrons' spin flips. The model holds these small moments at a fixed size, so its magnons may be far off.", "The response is on a k-mesh of 648 points, with a smearing of 0.1 eV.", "Moments this small change their size as they turn, which the model leaves out, so the temperatures may be wrong by a factor of two or more.", "A metal's distant couplings converge slowly. In our test on 142 metals of up to 16 atoms, by the force theorem, a k-mesh 1.5 times as fine, with the couplings faded out by 36 Å, changed the mean-field temperature by a median 1%. It changed those stiffnesses and magnon speeds that we would give as values by a median 3%, and one in ten by over 14%, and it reversed the order's stability against small turns in 9 of the metals.", "The remaining notes are on the crystal's structure and ground state.", "The magnetic order is undecided, since the lowest states are too close to rank with confidence. DFT often gives a metal weak moments that the real one lacks, so this one's may not be real."]}, "run_times": {"this_property": ["r²SCAN single point (10 atoms, 98 k-points, spin-polarised, light settings): 11 s on 4 vCPUs (Intel Xeon).", "r²SCAN single point with exchange couplings (10 atoms, 648 k-points, spin-polarised): 6.2 min on 8 vCPUs (Intel Xeon).", "UppASD, classical Heisenberg Monte Carlo temperature scan with the model's ground state and spin waves (1 spin and 217 couplings per cell, supercells of some thousands of spins): 8.6 min on 2 vCPUs (AMD EPYC).", "Together these used 67 vCPU-minutes."]}}